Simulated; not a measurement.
{"formula": "Pt", "space_group": "Fm-3m", "property": "sound speeds, the Debye temperature, and rough estimates of the thermal conductivity", "method": {"name": "Christoffel's equation for sound, starting from the crystal as relaxed in MS2", "program": "VASP 6.6.1", "run_in": "MS2", "by_quantity": ["Debye temperature, longitudinal speed of sound, transverse speed of sound: MS2, from the elastic constants"], "in_general": "The elastic constants, from strained cells in the ground state's own method, give the speeds and the Debye temperature. Cahill's model gives the conductivity of a glass, and Slack's formula a rough one for the crystal, with no scattering calculated and the anharmonicity guessed from Poisson's ratio. In our test on 51 measured crystals, with r²SCAN's elastic constants, Slack's was typically off by a factor of 2.6, either way. The ground state's own program gives the stresses. Our own scripts fit the elastic constants to them, and apply the published formulas."}, "structure": {"cell": {"a": 3.907}, "sites": [["Pt", "4a", 0, 0, 0]], "relaxed_in": "MS2", "starting_structure": "a measured one from the Crystallography Open Database"}, "values": {"longitudinal_sound_speed_of_a_polycrystal_in_km/s": 4.16, "shear_sound_speed_of_a_polycrystal_in_km/s": 1.65, "Debye_mean_of_the_sound_speeds_in_km/s": 1.87, "highest_sound_speed_in_any_direction_in_km/s": 4.22, "lowest_sound_speed_in_any_direction_in_km/s": 1.49, "acoustic_impedance_of_a_polycrystal_in_MRayl": 90.4, "Debye_temperature_from_the_elastic_constants_in_K": 226, "least_lattice_thermal_conductivity_at_300_K_by_Cahill's_model_in_W/(m_K)": 0.64, "lattice_thermal_conductivity_at_300_K_by_Slack's_formula_in_W/(m_K)": null}, "notes_on_the_results": {"notes": ["Sound, from the elastic constants by VASP's MS2: in a polycrystal 4.16 km/s lengthwise and 1.65 in shear, from a bulk modulus of 297 GPa, a shear modulus of 59.3 GPa and a density of 21.72 g/cm³. Its acoustic impedance is 90.4 MRayl.", "The three waves' speeds in km/s are 4.08, 1.77 and 1.77 along a. Over all directions they range from 1.49 to 4.22.", "Debye temperature: 226 K, from a mean speed of 1.87 km/s, which is over the single crystal's directions and weights the slowest waves most.", "Cahill's model gives 0.64 W/(m K) at 300 K for the conductivity that its lattice would have as a glass, which is roughly the least that it could have.", "In MS2 it is a metal, whose electrons carry and scatter heat, so Slack's estimate is left out."]}, "run_times": {"this_calculation": ["The learned potential PET-OMat, finite-difference Hessian to precondition DFT's relaxation, 2 runs (1 atom): 1 s each on 4 vCPUs (Intel Xeon).", "VASP, MS2 relaxation in a fixed cell for the elastic constants, 2 runs (1 atom, 29×29×29 k-mesh, 1 step): 2.3 to 2.8 min each on 16 vCPUs (Intel Xeon).", "Together these used 83 vCPU-minutes."]}}